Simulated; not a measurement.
{"formula": "La3Cu3In", "space_group": "Cmcm", "property": "electric field gradients and quadrupole couplings", "method": {"name": "r²SCAN", "program": "dft", "known_error": "In our tests on 74 crystals, 83 quadrupole couplings of various elements lay typically 10% from the measured ones, and within 25% four times in five, though small ones can be far off."}, "notes": ["The gradients are for atoms at rest. Vzz is the tensor's principal value of largest size. A coupling is the size of eQVzz/h, for the isotope's tabulated quadrupole moment Q (Stone, IAEA, INDC(NDS)-0833, 2021). A site's number counts its element's sites in the structure's order.", "Spin–orbit coupling is left out, which can move the gradients at and beside In. In our tests it moved some heavy elements' by next to nothing, and Bi's in Bi₂Se₃ by over half."], "caution": "Some of these results are doubtful; see the notes after them.", "structure": {"cell": {"a": 4.455, "b": 10.65, "c": 14.252}, "sites": [["La", "4c", 0, 0.0178, 0.25], ["La", "8f", 0, 0.2979, 0.1022], ["Cu", "4c", 0, 0.7148, 0.25], ["Cu", "8f", 0, 0.4131, 0.5997], ["In", "4a", 0, 0, 0]], "relaxed_in": "r²SCAN", "starting_structure": "a calculated one from the Alexandria database"}, "values": {"sites": {"La1": {"Vzz_1e21_V_per_m2": 12.2, "asymmetry": 0.03, "isotope": "139La", "quadrupole_coupling_size_MHz": 61.0, "highest_NQR_line_MHz": 13.1}, "La2": {"Vzz_1e21_V_per_m2": 9.06, "asymmetry": 0.81, "isotope": "139La", "quadrupole_coupling_size_MHz": 45.1, "highest_NQR_line_MHz": 8.99}, "Cu1": {"Vzz_1e21_V_per_m2": -3.76, "asymmetry": 0.82, "Vzz_axis": "along c", "isotope": "63Cu", "quadrupole_coupling_size_MHz": 20.0, "highest_NQR_line_MHz": 11.1}, "Cu2": {"Vzz_1e21_V_per_m2": 6.17, "asymmetry": 0.11, "Vzz_axis": "at 87° to its shortest bond (to Cu)", "isotope": "63Cu", "quadrupole_coupling_size_MHz": 32.8, "highest_NQR_line_MHz": 16.4}, "In": {"Vzz_1e21_V_per_m2": -3.03, "asymmetry": 0.44, "isotope": "115In", "quadrupole_coupling_size_MHz": 56.6, "highest_NQR_line_MHz": 9.29}}}, "ground_state": {"method": "r²SCAN", "program": "dft", "energy_above_hull_meV_per_atom": 34, "magnetic_order": "none"}, "notes_on_the_results": {"notes": ["By Löwdin's projections, Cu1's d orbitals hold 9.69 electrons, and dxy + dx²−y² − (dxz + dyz)/2 − dz² is −0.02, with z along the axis of Vzz; Cu2's d orbitals hold 9.71 electrons, and dxy + dx²−y² − (dxz + dyz)/2 − dz² is +0.01, with z along the axis of Vzz. These counts move charge from anions to cations, so they compare only between sites with like neighbours, and to about 0.03 electron. A positive imbalance makes Vzz more positive, but uneven p orbitals, which aren't counted, often outweigh it.", "At La1, La2 and In, a coarser mesh of k-points may change the gradient by up to a quarter, or by 0.04 × 10²¹ V/m² where it is small.", "Where the asymmetry is near 1, Vzz's sign and axis say little."]}, "run_times": {"this_property": ["r²SCAN single point with electric field gradients, 2 runs (14 atoms): 19 s (288 k-points) and 34 s (648 k-points) on 16 vCPUs (AMD EPYC).", "r²SCAN single point (14 atoms, 288 k-points): 21 s on 16 vCPUs (AMD EPYC).", "Together these used 20 vCPU-minutes."]}}